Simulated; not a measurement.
{"formula": "Li5Ca7Sn11", "space_group": "Cmcm", "property": "Bader charges", "method": {"name": "r²SCAN, with Bader's analysis of the density", "program": "our DFT code", "known_error": "In our tests on over 100 crystals, our DFT code's and VASP's mean charges of an element differed by 0.01 e in the median, and by about 0.3 e at most, in perchlorates, where our DFT code's match a calculation with all the electrons."}, "notes": ["Sites are numbered by element in the order of the structure's list, and are given only where an element's atoms differ by 0.05 e or more.", "A Bader charge is not an oxidation state: in a salt it's usually smaller, and in an alloy it also counts how the atoms share the space.", "Our own script averages the atoms' charges, and gives any maximum of the density on a bond between two like atoms of a non-metal or metalloid to those atoms.", "Electrons between the atoms, as in an electride, count as an atom's unless the density has a maximum there.", "The values leave out spin–orbit coupling."], "structure": {"cell": {"a": 4.621, "b": 17.148, "c": 31.79}, "sites": [["Li", "4c", 0, 0.1676, 0.25], ["Li", "8f", 0, 0.2035, 0.5299], ["Li", "8f", 0, 0.2903, 0.6159], ["Ca", "4c", 0, 0.3603, 0.25], ["Ca", "8f", 0, 0.3954, 0.1024], ["Ca", "8f", 0, 0.3993, 0.5278], ["Ca", "8f", 0, 0.4463, 0.6827], ["Sn", "4c", 0, 0.9996, 0.25], ["Sn", "8f", 0, 0.0401, 0.5397], ["Sn", "8f", 0, 0.0787, 0.1064], ["Sn", "8f", 0, 0.0995, 0.6759], ["Sn", "8f", 0, 0.2248, 0.0604], ["Sn", "8f", 0, 0.2594, 0.7056]], "relaxed_in": "r²SCAN", "starting_structure": "a measured one from the Crystallography Open Database"}, "values": {"mean_charges_e": {"Li": 0.86, "Ca": 1.37, "Sn": -1.26}, "charges_of_unlike_sites_e": {"Sn1": -1.4, "Sn2": -1.32, "Sn3": -0.93, "Sn4": -1.02, "Sn5": -1.89, "Sn6": -1.08}, "mean_basin_volumes_Å3": {"Li": 4.2, "Ca": 16.0, "Sn": 45.2}}, "ground_state": {"method": "r²SCAN", "program": "our DFT code", "energy_above_hull_meV_per_atom": 37, "magnetic_order": "none"}, "run_times": {"this_property": ["Our DFT code, r²SCAN single point with Bader charges (46 atoms, 90 k-points): 2.6 min on 16 vCPUs (Intel Xeon)."]}}